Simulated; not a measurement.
{"formula": "AsSeI", "space_group": "P2_1/c", "property": "Seebeck coefficient against doping and temperature", "of": {"carriers": "electrons"}, "method": {"name": "Boltzmann equation at a constant relaxation time, on HSE06's bands with spin–orbit coupling, as our own script fitted them to its levels and r²SCAN's", "program": "The DFT code and BoltzTraP2 26.3.1", "known_error": "In our only tests with gaps over 1 eV in r²SCAN, on three oxides and TiCoSb, whose gaps reach 2.2 eV, it fell short of all 14 measured coefficients, typically by a third. Our checks add no k-points between the lines that a note describes, so a value can occasionally be off by several times what they show, above all where many bands cross near an edge, as in a supercell."}, "notes": ["Each mass is that of one parabolic band with as many electrons and the same conductivity or Seebeck coefficient.", "The values without an axis are for grains of all orientations side by side. In so low a symmetry the axes are the conductivity's principal ones, which are found anew at each doping and temperature.", "While one sign of carrier conducts, the coefficient depends on how the relaxation time changes with energy, and not on its length. The second set of values has scattering in proportion to the density of states, which in doped crystals missed measurements by more, nearly always falling short, and sometimes had the wrong sign.", "The highest power factor is sought among the dopings of 10¹⁷ to 10²¹ per cm³ that give the coefficient the carriers' own sign, and leave the Fermi level within 0.5 eV of the gap.", "Doping only moves the Fermi level in the static crystal's bands, which is crude at 10²¹ per cm³. Phonon drag and polarons are left out, and whether the crystal can be so doped or so heated isn't calculated.", "The remaining notes are on the crystal's structure and ground state.", "The gap in r²SCAN+rVV10 is typically 20 to 30% too narrow, by our tests."], "structure": {"cell": {"a": 8.898, "b": 4.096, "c": 12.991, "beta": 130.44}, "sites": [["As", "4e", 0.2206, 0.1267, 0.3615], ["Se", "4e", 0.0882, 0.5453, 0.1852], ["I", "4e", 0.3588, -0.003, 0.0809]], "relaxed_in": "r²SCAN+rVV10", "starting_structure": "a measured one from the Crystallography Open Database"}, "values": {"net_doping_per_cm3": [1e+18, 1e+19, 1e+20, 1e+21], "seebeck_coefficient_microvolt_per_K": {"300 K": [-498, -304, -134, -45], "600 K": [-608, -411, -224, -81], "900 K": [-671, -474, -280, -113]}, "seebeck_coefficient_with_scattering_by_density_of_states_microvolt_per_K": {"300 K": [-438, -243, -71, -11], "600 K": [-528, -331, -143, -30], "900 K": [-591, -393, -201, -56]}, "seebeck_coefficient_by_axis_microvolt_per_K": {"best conducting": {"300 K": [-494, -300, -132, -55], "600 K": [-612, -416, -231, -91], "900 K": [-680, -482, -289, -121]}, "second": {"300 K": [-502, -307, -133, -21], "600 K": [-597, -399, -209, -59], "900 K": [-654, -456, -262, -99]}, "third": {"300 K": [-510, -314, -141, -44], "600 K": [-612, -415, -225, -72], "900 K": [-667, -469, -274, -95]}}, "conductivity_over_relaxation_time_1e18_per_ohm_m_s": {"300 K": [0.041, 0.41, 3.8, 22], "600 K": [0.033, 0.32, 3.0, 20], "900 K": [0.026, 0.26, 2.4, 18]}, "conductivity_over_relaxation_time_by_axis_1e18_per_ohm_m_s": {"best conducting": {"300 K": [0.073, 0.73, 6.5, 42], "600 K": [0.058, 0.57, 5.4, 39], "900 K": [0.047, 0.46, 4.5, 35]}, "second": {"300 K": [0.035, 0.35, 3.4, 15], "600 K": [0.027, 0.27, 2.5, 13], "900 K": [0.02, 0.2, 1.9, 12]}, "third": {"300 K": [0.016, 0.16, 1.5, 9.3], "600 K": [0.013, 0.13, 1.3, 8.2], "900 K": [0.01, 0.1, 0.99, 7.0]}}, "undoped_seebeck_coefficient_microvolt_per_K": {"900 K": -468}, "undoped_seebeck_coefficient_with_scattering_by_density_of_states_microvolt_per_K": {"900 K": -867}, "undoped_seebeck_coefficient_by_axis_microvolt_per_K": {"best conducting": {"900 K": -752}, "second": {"900 K": null}, "third": {"900 K": -410}}, "undoped_conductivity_over_relaxation_time_1e18_per_ohm_m_s": {"900 K": 4.4e-05}, "undoped_conductivity_over_relaxation_time_by_axis_1e18_per_ohm_m_s": {"best conducting": {"900 K": 6.9e-05}, "second": {"900 K": 4.4e-05}, "third": {"900 K": 1.8e-05}}, "undoped_carriers_of_each_sign_per_cm3": {"900 K": 1200000000000000.0}, "fermi_level_above_the_conduction_band_bottom_eV": {"300 K": [-0.08, -0.02, 0.06, 0.22], "600 K": [-0.24, -0.12, 0.02, 0.21], "900 K": [-0.42, -0.24, -0.05, 0.18]}, "conductivity_mass_in_electron_masses": {"300 K": [0.68, 0.68, 0.74, 1.3], "600 K": [0.86, 0.87, 0.93, 1.4], "900 K": [1.1, 1.1, 1.2, 1.6]}, "seebeck_mass_in_electron_masses": {"300 K": [1.0, 1.0, 1.1, 1.5], "600 K": [1.2, 1.2, 1.3, 1.4], "900 K": [1.3, 1.3, 1.3, 1.4]}, "highest_power_factor_over_relaxation_time_1e10_W_per_m_K2_s": {"300 K": 6.8, "600 K": 18, "900 K": 26}, "doping_at_that_power_factor_per_cm3": {"300 K": 1e+20, "600 K": 3e+20, "900 K": 4e+20}, "seebeck_coefficient_at_that_power_factor_microvolt_per_K": {"300 K": -123, "600 K": -148, "900 K": -167}, "gap_of_these_bands_eV": 1.99}, "ground_state": {"method": "r²SCAN+rVV10", "program": "dft", "energy_above_hull_meV_per_atom": 0, "magnetic_order": "none"}, "notes_on_the_results": {"notes": ["The bands are r²SCAN's, corrected by a fit to HSE06's own levels at 38 k-points. Near the edges the fit misses a point that is left out of it by about 2 meV, on average.", "The bands have a gap of 1.99 eV, against a gap of 1.55 eV in r²SCAN with spin–orbit coupling.", "Within 0.3 eV of their bottom, the conduction bands have minima at the zone-boundary point k = (0.5, 0, 0) (one valley) and at the zone-boundary point k = (0.5, 0, 0) (one valley, 0.03 eV higher). Here k is in the reciprocal axes of the conventional cell. Valleys with a barrier of under 15 meV between them count as one. Where two bands cross, the interpolation can make the crossing look like a valley.", "The sums count the calculated bands' states within 1.2 eV of the band edges, with BoltzTraP2's limit on the Fermi function's argument (fd._FD_XMAX) set to 60. For the second set, our script finds the mean squared velocity at each energy in bins of 0.005 meV, on up to eight randomly shifted k-meshes.", "BoltzTraP2 interpolated the bands from 798 k-points that symmetry leaves distinct, and misses further points near the edges by about 1 meV. The crystal's lattice planes lie up to 9.9 Å apart, so each k-point near a band edge was put on a line of 12 across the zone, at right angles to those planes. As a check, the sums were repeated with lines of half as many, and with a Fourier series that is smoother from one line to the next, each time with other random shifts. That changes the given tables of Seebeck coefficients and conductivities by 1% or less, with a coefficient's size taken as at least 86 μV/K and at most 500. Any that it changes by over 5%, or doesn't give, is null, as is an axis's coefficient wherever its conductivity is. So is any mass or power factor that rests on one, or itself changes by over 10%, or whose best doping isn't settled.", "The undoped values hang on the gap, and the coefficient above all on the assumption that electrons and holes have the same relaxation time. At 900 K they hold only for a perfect crystal, since a real one's defects can outnumber so few carriers. At 300 and 600 K so few carriers cross the gap that they aren't given."]}, "run_times": {"this_property": ["r²SCAN single point, 2 runs (12 atoms): 14 s (30 k-points) and 23 s (108 k-points) on 4 vCPUs (AMD EPYC).", "r²SCAN single point with band energies (12 atoms, 30 k-points, bands at 85 k-points): 13 s on 16 vCPUs (AMD EPYC).", "r²SCAN single point with band energies (12 atoms, 30 k-points, bands at 22 k-points): 17 s on 4 vCPUs (AMD EPYC).", "r²SCAN+SOC single point with band energies, 8 runs (12 atoms, 30 k-points): from 15 s (bands at 8 k-points) to 1.8 min (bands at 51 k-points) on 16 vCPUs (Intel Xeon), summing to 7.4 min.", "Gaussian-process model of a hybrid's correction to the bands, 3 runs: 2 to 3 s each on 4 vCPUs (Intel Xeon), summing to 7 s.", "HSE06+SOC single point with band energies, 4 runs (12 atoms, 12 k-points, light settings): from 80 s (bands at 6 k-points) to 3.1 min (bands at 9 k-points) on 32 vCPUs (Intel Xeon), summing to 8.8 min.", "r²SCAN+SOC single point with band energies, 7 runs (12 atoms, 30 k-points): from 85 s to 5.1 min (both of those: bands at 70 k-points) on 16 vCPUs (Intel Xeon), summing to 21 min.", "BoltzTraP2, band interpolation and Boltzmann transport, 3 runs (12 atoms, 15 bands): from 14 s (798 irreducible k-points) to 19 s (627 irreducible k-points) on 4 vCPUs, summing to 48 s.", "BoltzTraP2, band interpolation and search for valleys (12 atoms, 15 bands, 316 irreducible k-points): 4 s on 4 vCPUs (AMD EPYC).", "Together these used 12 vCPU-hours."]}}